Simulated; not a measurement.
{"formula": "KBiP2S6", "space_group": "P2_1", "property": "phonon spectrum", "method": {"name": "harmonic phonons by finite displacements in r²SCAN", "program": "The DFT code for the forces and phonopy 4.13 for the interpolation, with our own scripts for the force constants and sums", "known_error": "In our tests of r²SCAN on insulators without moments, the highest optical frequency at Γ, without any longitudinal shift, was typically 1.3% from the measured one (91 crystals) and the entropy at 298 K 1.2% (62), with nine in ten within about 6 and 4%, but one soft polar mode was 30% too low."}, "notes": ["The force constants are from frozen waves at 8 distinct wavevectors, on a superlattice that is at least 13 Å across.", "The LO–TO splitting is from Born charges and ε∞ found by perturbation theory with r²SCAN.", "The optical frequencies at Γ are without the shift of the longitudinal modes.", "The sums over the modes are given whether or not the crystal survives to each temperature, and leave out anharmonicity and thermal expansion.", "An instability between the calculated wavevectors could be missed, as could a weak one to a uniform strain.", "The Debye temperature is that of a Debye spectrum with the same mean frequency, and can lie far from the usual one, which rests on the sound waves.", "Wavevectors q are in the reciprocal axes of the conventional cell.", "The vibrations are calculated without spin–orbit coupling, which can shift them with such heavy atoms.", "The remaining notes are on the crystal's structure and ground state.", "Without spin–orbit coupling, the gap in r²SCAN of a compound of Pb, Bi or Po can be far wider than the real one, as it is in PbTe and Bi₂Te₃.", "With spin–orbit coupling a gap in r²SCAN is usually too narrow, so it needn't be nearer the real one than the gap without."], "caution": "Some of these results are doubtful; see the notes after them.", "structure": {"cell": {"a": 6.689, "b": 7.558, "c": 9.932, "beta": 92.1}, "sites": [["K", "2a", 0.1976, 0, 0.0026], ["Bi", "2a", 0.2929, 0.7396, 0.4847], ["P", "2a", 0.1873, 0.2886, 0.328], ["P", "2a", 0.2982, 0.511, 0.201], ["S", "2a", 0.0738, 0.7029, 0.7523], ["S", "2a", 0.0905, 0.702, 0.2289], ["S", "2a", 0.155, 0.4019, 0.5153], ["S", "2a", 0.3272, 0.4268, 0.0154], ["S", "2a", 0.4071, 0.0998, 0.3288], ["S", "2a", 0.4489, 0.0887, 0.6903]], "relaxed_in": "r²SCAN", "starting_structure": "a measured one from the Crystallography Open Database"}, "values": {"has_imaginary_modes": false, "highest_frequency_cm-1": 678, "optical_frequencies_at_gamma_cm-1": [36, 47, 49, 60, 62, 68, 72, 78, 79, 82, 96, 99, 103, 107, 108, 109, 111, 120, 122, 131, 138, 144, 146, 152, 156, 161, 162, 184, 192, 192, 205, 224, 230, 232, 241, 249, 251, 258, 261, 276, 281, 290, 290, 372, 373, 436, 439, 518, 524, 532, 534, 557, 557, 591, 596, 660, 664], "highest_longitudinal_frequency_at_gamma_cm-1": 678, "frequencies_at_zone_boundary_cm-1": {"q = (0, 0, 1/2)": [20, 24, 35, 39, 47, 51, 51, 57, 69, 70, 74, 78, 89, 96, 100, 101, 104, 111, 114, 116, 121, 129, 134, 137, 147, 149, 154, 157, 160, 163, 184, 192, 193, 204, 223, 230, 232, 242, 249, 253, 261, 263, 276, 284, 290, 291, 372, 373, 436, 441, 518, 526, 531, 535, 558, 558, 591, 596, 664, 677], "q = (1/2, 0, 1/2)": [31, 37, 39, 44, 49, 51, 64, 65, 71, 73, 82, 87, 90, 92, 99, 99, 103, 106, 111, 115, 118, 122, 134, 137, 142, 145, 154, 162, 166, 166, 190, 192, 198, 199, 227, 230, 234, 235, 251, 252, 258, 259, 275, 280, 288, 293, 370, 374, 435, 438, 517, 525, 535, 539, 559, 562, 592, 605, 656, 665], "q = (1/2, 0, 0)": [31, 41, 42, 45, 51, 51, 64, 67, 71, 75, 79, 85, 85, 95, 97, 100, 107, 108, 109, 109, 119, 125, 134, 136, 144, 144, 156, 160, 166, 166, 188, 192, 198, 199, 228, 230, 236, 236, 250, 253, 257, 260, 275, 282, 288, 290, 370, 374, 436, 438, 517, 525, 537, 539, 559, 563, 592, 611, 652, 665], "q = (0, 1/2, 0)": [32, 32, 38, 38, 48, 48, 57, 57, 71, 71, 78, 78, 90, 90, 99, 99, 108, 108, 114, 114, 125, 125, 138, 138, 148, 148, 154, 154, 164, 164, 187, 187, 197, 197, 228, 228, 233, 233, 252, 252, 258, 258, 285, 285, 292, 292, 371, 371, 438, 438, 526, 526, 539, 539, 559, 559, 593, 593, 662, 662], "q = (1/2, 1/2, 0)": [33, 33, 42, 42, 52, 52, 66, 66, 69, 69, 85, 85, 91, 91, 97, 97, 105, 105, 112, 112, 121, 121, 137, 137, 150, 150, 155, 155, 165, 165, 188, 188, 199, 199, 228, 228, 234, 234, 251, 251, 259, 259, 279, 279, 291, 291, 370, 370, 436, 436, 524, 524, 543, 543, 562, 562, 599, 599, 659, 659], "q = (0, 1/2, 1/2)": [33, 33, 36, 36, 43, 43, 57, 57, 70, 70, 84, 84, 91, 91, 98, 98, 109, 109, 116, 116, 121, 121, 139, 139, 148, 148, 153, 153, 163, 163, 187, 187, 197, 197, 228, 228, 234, 234, 252, 252, 258, 258, 283, 283, 293, 293, 371, 371, 437, 437, 526, 526, 538, 538, 559, 559, 593, 593, 663, 663], "q = (1/2, 1/2, 1/2)": [33, 33, 41, 41, 52, 52, 68, 68, 72, 72, 84, 84, 90, 90, 94, 94, 104, 104, 111, 111, 125, 125, 136, 136, 150, 150, 156, 156, 164, 164, 188, 188, 199, 199, 228, 228, 233, 233, 250, 250, 259, 259, 278, 278, 293, 293, 370, 370, 436, 436, 524, 524, 543, 543, 562, 562, 597, 597, 660, 660]}, "dispersion_cm-1": {"(ζ, 0, 0)": {"ζ = 0": [0, 0, 0, 36, 47, 53, 60, 62, 68, 73, 78, 82, 87, 96, 100, 103, 109, 109, 111, 118, 122, 130, 136, 138, 145, 146, 152, 157, 161, 162, 184, 192, 194, 205, 230, 231, 232, 241, 249, 251, 258, 261, 276, 284, 290, 290, 372, 373, 436, 439, 518, 524, 534, 538, 557, 559, 591, 611, 660, 664], "ζ = 1/4*": [22, 24, 34, 38, 49, 54, 60, 67, 70, 76, 77, 80, 89, 98, 99, 102, 105, 107, 109, 116, 119, 128, 136, 139, 141, 145, 155, 159, 162, 165, 185, 192, 195, 204, 229, 230, 234, 239, 250, 252, 258, 260, 276, 284, 288, 290, 371, 374, 436, 439, 517, 525, 535, 539, 558, 561, 592, 611, 656, 665], "ζ = 1/2": [31, 41, 42, 45, 51, 51, 64, 67, 71, 75, 79, 85, 85, 95, 97, 100, 107, 108, 109, 109, 119, 125, 134, 136, 144, 144, 156, 160, 166, 166, 188, 192, 198, 199, 228, 230, 236, 236, 250, 253, 257, 260, 275, 282, 288, 290, 370, 374, 436, 438, 517, 525, 537, 539, 559, 563, 592, 611, 652, 665]}, "(0, ζ, 0)": {"ζ = 0": [0, 0, 0, 36, 48, 49, 60, 63, 72, 73, 79, 80, 87, 96, 99, 107, 109, 109, 111, 113, 120, 127, 131, 138, 146, 147, 156, 157, 161, 162, 184, 192, 193, 205, 224, 230, 233, 241, 250, 251, 258, 261, 281, 283, 290, 299, 372, 373, 439, 439, 524, 526, 532, 538, 557, 560, 591, 596, 660, 666], "ζ = 1/4*": [17, 23, 27, 41, 45, 49, 58, 61, 72, 73, 78, 79, 89, 93, 97, 104, 107, 110, 113, 114, 120, 126, 137, 139, 146, 146, 154, 156, 162, 164, 184, 191, 193, 202, 225, 230, 233, 238, 251, 251, 258, 260, 283, 284, 290, 297, 371, 372, 438, 439, 525, 526, 534, 539, 558, 560, 591, 595, 660, 665], "ζ = 1/2": [32, 32, 38, 38, 48, 48, 57, 57, 71, 71, 78, 78, 90, 90, 99, 99, 108, 108, 114, 114, 125, 125, 138, 138, 148, 148, 154, 154, 164, 164, 187, 187, 197, 197, 228, 228, 233, 233, 252, 252, 258, 258, 285, 285, 292, 292, 371, 371, 438, 438, 526, 526, 539, 539, 559, 559, 593, 593, 662, 662]}, "(0, 0, ζ)": {"ζ = 0": [0, 0, 0, 36, 47, 49, 61, 62, 68, 76, 78, 79, 82, 98, 103, 106, 107, 109, 111, 112, 122, 129, 137, 138, 145, 149, 152, 157, 161, 162, 184, 192, 193, 205, 224, 230, 232, 241, 249, 252, 261, 263, 276, 285, 290, 291, 372, 373, 436, 441, 518, 525, 532, 534, 557, 558, 591, 597, 664, 678], "ζ = 1/4*": [13, 16, 23, 36, 47, 50, 56, 61, 68, 74, 75, 79, 87, 97, 100, 105, 106, 110, 111, 116, 120, 130, 135, 137, 146, 149, 153, 157, 160, 163, 184, 192, 193, 205, 224, 230, 232, 241, 249, 252, 261, 263, 276, 285, 290, 291, 372, 373, 436, 441, 518, 525, 532, 534, 557, 558, 591, 597, 664, 677], "ζ = 1/2": [20, 24, 35, 39, 47, 51, 51, 57, 69, 70, 74, 78, 89, 96, 100, 101, 104, 111, 114, 116, 121, 129, 134, 137, 147, 149, 154, 157, 160, 163, 184, 192, 193, 204, 223, 230, 232, 242, 249, 253, 261, 263, 276, 284, 290, 291, 372, 373, 436, 441, 518, 526, 531, 535, 558, 558, 591, 596, 664, 677]}}, "density_of_states": {"bin_width_cm-1": 40, "percent_of_modes": [5, 13, 16, 13, 9, 8, 8, 5, 0, 3, 3, 0, 1, 8, 4, 1, 3]}, "mean_frequency_cm-1": 236, "mean_frequency_by_element_cm-1": {"K": 95, "Bi": 65, "P": 407, "S": 231}, "debye_temperature_of_the_mean_frequency_K": 453, "widest_gap_cm-1": 76, "branch_groups": [{"branches": 30, "range_cm-1": [0, 167], "kinetic_energy_percent": {"S": 53, "K": 20, "Bi": 20}}, {"branches": 4, "range_cm-1": [183, 205], "kinetic_energy_percent": {"S": 90}}, {"branches": 4, "range_cm-1": [223, 242], "kinetic_energy_percent": {"S": 85, "P": 14}}, {"branches": 4, "range_cm-1": [249, 263], "kinetic_energy_percent": {"S": 87, "P": 12}}, {"branches": 4, "range_cm-1": [275, 299], "kinetic_energy_percent": {"S": 76, "P": 23}}, {"branches": 2, "range_cm-1": [369, 374], "kinetic_energy_percent": {"S": 78, "P": 22}}, {"branches": 2, "range_cm-1": [435, 441], "kinetic_energy_percent": {"S": 76, "P": 24}}, {"branches": 4, "range_cm-1": [517, 543], "kinetic_energy_percent": {"P": 68, "S": 32}}, {"branches": 2, "range_cm-1": [557, 563], "kinetic_energy_percent": {"P": 60, "S": 40}}, {"branches": 2, "range_cm-1": [591, 611], "kinetic_energy_percent": {"P": 62, "S": 38}}, {"branches": 2, "range_cm-1": [652, 678], "kinetic_energy_percent": {"P": 63, "S": 37}}], "zero_point_energy_meV_per_atom": 43.9, "vibrational_free_energy_meV_per_atom": {"50 K": 43, "100 K": 39, "200 K": 20, "298 K": -8, "600 K": -133, "1000 K": -358}, "vibrational_entropy_J_per_K_mol_atoms": {"50 K": 4.7, "100 K": 11.9, "200 K": 23.2, "298 K": 31.4, "600 K": 47.4, "1000 K": 59.9}, "isochoric_heat_capacity_J_per_K_mol_atoms": {"50 K": 7.3, "100 K": 13.4, "200 K": 19.1, "298 K": 21.6, "600 K": 24.0, "1000 K": 24.6}, "isochoric_specific_heat_at_298_K_J_per_g_K": 0.431, "mean_on_site_force_constant_N_per_m": {"K": 23, "Bi": 81, "P": 376, "S": 143}, "rms_displacement_along_one_axis_at_298_K_Å": null, "rms_displacement_along_one_axis_at_0_K_Å": null, "rms_displacement_by_axis_at_298_K_Å": null}, "ground_state": {"method": "r²SCAN", "program": "dft", "energy_above_hull_meV_per_atom": 0, "magnetic_order": "none"}, "notes_on_the_results": {"notes": ["No mode is imaginary at the wavevectors that were calculated. Between them the interpolation dips to 6i cm⁻¹ in a few modes, which is probably its own error. Calculated directly at q = (1/6, 0, −1/6), where it gave 6i, the lowest mode is 14 cm⁻¹.", "The zone's boundary is listed only where a wave doubles the cell. The softest mode there has 57% of its kinetic energy on Bi, 32% on S and 10% on P, and moves the atoms mostly along a. Bi moves furthest.", "The displacements are unsettled and may be far off, and the sums at 50 to 200 K are less sure than the rest, since they rest on the longest waves, which the interpolation makes too soft.", "The dispersion's lines are in the reciprocal axes of the conventional cell, and run from Γ up to the wave that doubles the primitive cell. A point with * is interpolated, which is least sure for the lowest branches, and can make a real mode imaginary. At ζ = 0 the longitudinal modes have their shift for that direction. Here the interpolation may well make the lowest modes too soft."]}, "run_times": {"this_property": ["r²SCAN single point, 2 runs (20 atoms): 21 s (32 k-points) and 36 s (48 k-points) on 4 vCPUs (AMD EPYC).", "r²SCAN single point, 300 runs: from 8 s (20 atoms, 32 k-points) to 2.8 min (120 atoms, 8 k-points) on 16 vCPUs, summing to 2.3 h.", "r²SCAN DFPT permittivity and Born charges with their ground state (20 atoms, 36 k-points, further k-points of its own for the field's response): 1.7 min on 4 vCPUs (Intel Xeon 6975P-C).", "phonopy, phonon spectrum and thermal properties from given force constants (20 atoms): 4 s on 4 vCPUs (AMD EPYC).", "phonopy, phonon density of states from given force constants (20 atoms): 2 s on 4 vCPUs (AMD EPYC).", "phonopy, phonon dispersion from given force constants (20 atoms): 2 s on 4 vCPUs (AMD EPYC).", "Together these used 37 vCPU-hours."]}}